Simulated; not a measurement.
{"formula": "C24H24MnN6O8S2", "space_group": "P-1", "property": "magnetic ordering temperature, exchange couplings and magnons", "method": {"name": "r²SCAN+rVV10 fit to collinear orders' energies, with a classical Monte Carlo", "program": "The DFT code and UppASD 6.0.2", "known_error": "On insulators in our tests, it came within a quarter of the measured ordering temperature for 8 of 17, and was mostly too high."}, "notes": ["These values belong to the calculated collinear order, which may well not be the real one, and another order would have others.", "The couplings are from the energies of collinear orders, with the relaxed crystal held. 14 runs were made, in cells of up to 130 atoms. The k-meshes have 12 points.", "The Curie–Weiss temperature is much rougher than an ordering temperature, and can have the wrong sign where couplings compete.", "With the same couplings, quantum spins S would have mean-field and Curie–Weiss temperatures (S + 1)/S times as large as these classical ones.", "For Cr, Mn, Fe and Ni, r²SCAN's couplings are about 1.2 to 2.2 times too strong (judging by Alaei et al., arXiv:2504.15764). Classical spins order too low, which partly hides that in the temperature.", "The remaining notes are on the crystal's structure and ground state.", "Without a U, the gap in r²SCAN+rVV10 of a compound with moments on an open d shell can be several times too narrow.", "r²SCAN+rVV10 can choose the wrong magnetic order, or give one to a crystal that really has none."], "caution": "Some of these results are doubtful; see the notes after them.", "structure": {"cell": {"a": 5.87, "b": 6.904, "c": 15.277, "alpha": 101.48, "beta": 99.14, "gamma": 96.32}, "sites": [["N", "2i", 0.1743, 0.7611, 0.5299], ["N", "2i", 0.2584, 0.2642, 0.0892], ["N", "2i", 0.3868, 0.7423, 0.5492], ["H", "2i", 0.0554, 0.3675, 0.2326], ["H", "2i", 0.1772, 0.3869, 0.0866], ["H", "2i", 0.1801, 0.8621, 0.694], ["H", "2i", 0.2557, 0.3242, 0.5499], ["H", "2i", 0.2151, 0.6729, 0.9675], ["H", "2i", 0.2173, 0.3561, 0.3918], ["H", "2i", 0.2766, 0.8561, 0.2475], ["H", "2i", 0.3912, 0.2704, 0.0539], ["H", "2i", 0.371, 0.7964, 0.0566], ["H", "2i", 0.411, 0.3481, 0.7141], ["H", "2i", 0.3458, 0.8593, 0.8532], ["H", "2i", 0.4317, 0.8686, 0.4103], ["Mn", "1a", 0, 0, 0], ["C", "2i", 0.0754, 0.2504, 0.7422], ["C", "2i", 0.0985, 0.765, 0.4384], ["C", "2i", 0.1406, 0.2882, 0.5952], ["C", "2i", 0.1619, 0.8134, 0.2918], ["C", "2i", 0.2275, 0.2998, 0.6863], ["C", "2i", 0.2228, 0.3181, 0.2491], ["C", "2i", 0.2486, 0.8202, 0.382], ["C", "2i", 0.3137, 0.3131, 0.3378], ["C", "2i", 0.3481, 0.2599, 0.1803], ["C", "2i", 0.3463, 0.8112, 0.7106], ["C", "2i", 0.4387, 0.8089, 0.7991], ["C", "2i", 0.468, 0.747, 0.6409], ["O", "2i", 0.08, 0.4442, 0.9068], ["O", "2i", 0.089, 0.0882, 0.8815], ["O", "2i", 0.277, 0.8115, 1], ["O", "2i", 0.4337, 0.3137, 0.8736], ["S", "2i", 0.1797, 0.2768, 0.859]], "relaxed_in": "r²SCAN+rVV10", "starting_structure": "a measured one from the Crystallography Open Database"}, "values": {"curie_temperature_K": null}, "ground_state": {"method": "r²SCAN+rVV10", "program": "dft", "energy_above_hull_meV_per_atom": 235, "magnetic_order": "ferromagnetic", "kind_of_order_is_decided_in_this_method": false}, "notes_on_the_results": {"notes": ["The fit is too poor for any of the figures below to be given as a value. Such a misfit comes from couplings of more than two spins, from orbitals that are filled differently in different orders, or from longer couplings than could be fitted.", "They are fitted to E = −Σ J e·e over pairs of unit vectors, so a positive J favours parallel spins. There are 4 couplings, out to 15.3 Å, which take in those of longer bonds. Of the couplings, 3 are too small to tell from none, and taken as none. The fit misses the energies by 0.23 meV per spin, where those energies span 0.76 meV per spin. The spins are Mn 5.0 μB, by the orders' net moments.", "The chief couplings in meV, each with the first atom's number of such neighbours: Mn–Mn −0.17 (2 at 8.56 Å).", "All of one atom's couplings add up to: Mn −0.34 meV.", "Cooled in UppASD, the model ends in a spiral or canted state, 0.34 meV per spin below this order. In that state the Mn–Mn pairs at 8.56 Å that are parallel in this order have a mean cosine of −1.00. The gain is under twice what the fit misses its own energies by, so it doesn't show which state is really lower.", "In a classical Monte Carlo (UppASD) the cooled state orders at 0.03 K, against 1.3 K in mean field. That state isn't the collinear order that was calculated. Its couplings of over a twentieth of the strongest join the spins only into chains. The Monte Carlo's figure then rests on what little holds the order together, and on the shape of the sample that was simulated, so it isn't given as a value. Whether and where the real crystal orders would also depend on quantum fluctuations and on the anisotropy, which is left out. The Curie–Weiss temperature is −1.3 K.", "The remaining notes are on the crystal's structure and ground state.", "Its volume ends 5% smaller than in the measured structure from which it began. The calculation leaves out thermal and zero-point expansion.", "The magnetic order is undecided, since the lowest states are too close to rank with confidence.", "The gap depends on the order: in r²SCAN+rVV10 and on the same k-points, another state, with opposed spins and no net moment, has a gap that is 0.10 eV wider."]}, "run_times": {"this_property": ["r²SCAN+rVV10 single point, 14 runs (130 atoms, 12 k-points, spin-polarised): 29 to 54 s each on 16 vCPUs (AMD EPYC), summing to 9.0 min.", "UppASD, classical Heisenberg Monte Carlo temperature scan with the model's ground state (1 spin and 1 coupling per cell, supercells of some thousands of spins): 32 s on 16 vCPUs (AMD EPYC).", "Together these used 2.5 vCPU-hours."]}}